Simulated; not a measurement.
{"formula": "BiGa2O2(AsO4)", "space_group": "C2/c", "property": "infrared spectrum", "method": {"name": "r²SCAN, from the harmonic vibrations at Γ and the Born charges", "program": "dft", "known_error": "In our tests of r²SCAN on 200 measured infrared and Raman lines of 41 crystals, half of the frequencies were within 1.6% and nine in ten within 7%, soft ones worst, but no intensity was compared with a measurement."}, "notes": ["By symmetry, the optical modes are 14Ag + 16Bg, seen in Raman spectra alone; and 13Au + 14Bu, seen in infrared spectra alone.", "Only a few kinds of bond are examined in naming a mode's motion, so it may also stretch others.", "The lines are at their harmonic, transverse frequencies, and a negative one is imaginary. Stability away from Γ wasn't calculated. Intensities are areas, averaged over directions and for a mole of the formula as it's written. A relative one has the largest as 100, and is null where symmetry forbids the line. Brackets give the direction of the field that is absorbed. Only the main shares of the kinetic energy are given.", "The values leave out spin–orbit coupling.", "The remaining notes are on the crystal's structure and ground state.", "With spin–orbit coupling a gap in r²SCAN is usually too narrow, so it needn't be nearer the real one than the gap without."], "caution": "Some of these results are doubtful; see the notes after them.", "values": {"infrared_active_lines": 27, "strongest_line_cm-1": null, "as_calculated_for_the_unstable_structure": {"strongest_line_cm-1": 613, "its_intensity_km_per_mol": 1634, "total_intensity_km_per_mol": 7896, "highest_polar_longitudinal_frequency_cm-1": 831, "lines": [{"frequency_cm-1": -49, "symmetry": "Bg", "relative_intensity": null, "raman_active": true, "kinetic_energy": "As 43%, Bi 40%"}, {"frequency_cm-1": 18, "symmetry": "Bu (⊥ b)", "relative_intensity": 32, "raman_active": false, "kinetic_energy": "Ga 31%, Bi 27%, O 26%"}, {"frequency_cm-1": 66, "symmetry": "Ag", "relative_intensity": null, "raman_active": true, "kinetic_energy": "Bi 60%, Ga 20%"}, {"frequency_cm-1": 67, "symmetry": "Bg", "relative_intensity": null, "raman_active": true, "kinetic_energy": "Bi 69%"}, {"frequency_cm-1": 72, "symmetry": "Bg", "relative_intensity": null, "raman_active": true, "kinetic_energy": "Bi 35%, Ga 34%, As 17%"}, {"frequency_cm-1": 76, "symmetry": "Bu (⊥ b)", "relative_intensity": 0, "raman_active": false, "kinetic_energy": "As 35%, Bi 33%, O 23%"}, {"frequency_cm-1": 89, "symmetry": "Ag", "relative_intensity": null, "raman_active": true, "kinetic_energy": "Ga 51%, O 46%"}, {"frequency_cm-1": 104, "symmetry": "Au (∥ b)", "relative_intensity": 4, "raman_active": false, "kinetic_energy": "Bi 50%, Ga 32%"}, {"frequency_cm-1": 105, "symmetry": "Bg", "relative_intensity": null, "raman_active": true, "kinetic_energy": "O 54%, As 16%, Bi 16%"}, {"frequency_cm-1": 113, "symmetry": "Ag", "relative_intensity": null, "raman_active": true, "kinetic_energy": "Ga 44%, O 32%, Bi 19%"}, {"frequency_cm-1": 130, "symmetry": "Bu (⊥ b)", "relative_intensity": 3, "raman_active": false, "kinetic_energy": "O 68%"}, {"frequency_cm-1": 151, "symmetry": "Bg", "relative_intensity": null, "raman_active": true, "kinetic_energy": "O 77%, Ga 19%"}, {"frequency_cm-1": 156, "symmetry": "Bg", "relative_intensity": null, "raman_active": true, "kinetic_energy": "As 44%, Bi 22%, Ga 18%"}, {"frequency_cm-1": 173, "symmetry": "Bu (⊥ b)", "relative_intensity": 5, "raman_active": false, "kinetic_energy": "O 74%, Ga 22%"}, {"frequency_cm-1": 174, "symmetry": "Bu (⊥ b)", "relative_intensity": 2, "raman_active": false, "kinetic_energy": "O 48%, Bi 25%, Ga 16%"}, {"frequency_cm-1": 187, "symmetry": "Bu (⊥ b)", "relative_intensity": 24, "raman_active": false, "kinetic_energy": "As 37%, O 33%, Bi 21%"}, {"frequency_cm-1": 191, "symmetry": "Au (∥ b)", "relative_intensity": 0, "raman_active": false, "kinetic_energy": "O 67%, Ga 31%"}, {"frequency_cm-1": 193, "symmetry": "Ag", "relative_intensity": null, "raman_active": true, "kinetic_energy": "O 56%, Ga 28%"}, {"frequency_cm-1": 203, "symmetry": "Ag", "relative_intensity": null, "raman_active": true, "kinetic_energy": "O 38%, As 37%, Ga 24%"}, {"frequency_cm-1": 204, "symmetry": "Au (∥ b)", "relative_intensity": 12, "raman_active": false, "kinetic_energy": "O 49%, Ga 41%"}, {"frequency_cm-1": 206, "symmetry": "Bg", "relative_intensity": null, "raman_active": true, "kinetic_energy": "O 71%, Ga 21%"}, {"frequency_cm-1": 216, "symmetry": "Ag", "relative_intensity": null, "raman_active": true, "kinetic_energy": "O 64%, Ga 35%"}, {"frequency_cm-1": 227, "symmetry": "Bu (⊥ b)", "relative_intensity": 29, "raman_active": false, "kinetic_energy": "O 68%, Ga 25%"}, {"frequency_cm-1": 244, "symmetry": "Au (∥ b)", "relative_intensity": 18, "raman_active": false, "kinetic_energy": "O 52%, Ga 40%"}, {"frequency_cm-1": 244, "symmetry": "Bg", "relative_intensity": null, "raman_active": true, "kinetic_energy": "O 51%, Ga 34%"}, {"frequency_cm-1": 248, "symmetry": "Bu (⊥ b)", "relative_intensity": 60, "raman_active": false, "kinetic_energy": "O 70%"}, {"frequency_cm-1": 257, "symmetry": "Bg", "relative_intensity": null, "raman_active": true, "kinetic_energy": "O 41%, Ga 40%, As 16%"}, {"frequency_cm-1": 278, "symmetry": "Bg", "relative_intensity": null, "raman_active": true, "kinetic_energy": "O 90%"}, {"frequency_cm-1": 285, "symmetry": "Au (∥ b)", "relative_intensity": 9, "raman_active": false, "kinetic_energy": "O 59%, Ga 37%"}, {"frequency_cm-1": 286, "symmetry": "Au (∥ b)", "relative_intensity": 3, "raman_active": false, "kinetic_energy": "As 36%, O 35%, Ga 25%"}, {"frequency_cm-1": 294, "symmetry": "Ag", "relative_intensity": null, "raman_active": true, "kinetic_energy": "O 74%, Ga 20%"}, {"frequency_cm-1": 321, "symmetry": "Bu (⊥ b)", "relative_intensity": 10, "raman_active": false, "kinetic_energy": "O 42%, Ga 40%, As 17%"}, {"frequency_cm-1": 325, "symmetry": "Bg", "relative_intensity": null, "raman_active": true, "kinetic_energy": "O 50%, Ga 34%"}, {"frequency_cm-1": 327, "symmetry": "Ag", "relative_intensity": null, "raman_active": true, "kinetic_energy": "O 55%, As 31%"}, {"frequency_cm-1": 327, "symmetry": "Au (∥ b)", "relative_intensity": 3, "raman_active": false, "kinetic_energy": "O 71%, As 15%"}, {"frequency_cm-1": 378, "symmetry": "Bg", "relative_intensity": null, "raman_active": true, "kinetic_energy": "O 53%, Ga 46%"}, {"frequency_cm-1": 380, "symmetry": "Au (∥ b)", "relative_intensity": 11, "raman_active": false, "kinetic_energy": "O 78%, Ga 21%"}, {"frequency_cm-1": 382, "symmetry": "Bu (⊥ b)", "relative_intensity": 31, "raman_active": false, "kinetic_energy": "O 56%, Ga 41%"}, {"frequency_cm-1": 386, "symmetry": "Ag", "relative_intensity": null, "raman_active": true, "kinetic_energy": "O 77%, Ga 22%"}, {"frequency_cm-1": 428, "symmetry": "Au (∥ b)", "relative_intensity": 2, "raman_active": false, "kinetic_energy": "O 85%"}, {"frequency_cm-1": 438, "symmetry": "Ag", "relative_intensity": null, "raman_active": true, "kinetic_energy": "O 84%"}, {"frequency_cm-1": 442, "symmetry": "Bu (⊥ b)", "relative_intensity": 27, "raman_active": false, "kinetic_energy": "O 85%"}, {"frequency_cm-1": 459, "symmetry": "Bg", "relative_intensity": null, "raman_active": true, "kinetic_energy": "O 83%"}, {"frequency_cm-1": 498, "symmetry": "Ag", "relative_intensity": null, "raman_active": true, "kinetic_energy": "O 87%"}, {"frequency_cm-1": 507, "symmetry": "Au (∥ b)", "relative_intensity": 0, "raman_active": false, "kinetic_energy": "O 95%"}, {"frequency_cm-1": 613, "symmetry": "Bu (⊥ b)", "relative_intensity": 100, "raman_active": false, "kinetic_energy": "O 88%", "motion": "stretches Ga–O"}, {"frequency_cm-1": 656, "symmetry": "Ag", "relative_intensity": null, "raman_active": true, "kinetic_energy": "O 90%", "motion": "stretches Ga–O"}, {"frequency_cm-1": 660, "symmetry": "Bg", "relative_intensity": null, "raman_active": true, "kinetic_energy": "O 89%", "motion": "stretches Ga–O and As–O"}, {"frequency_cm-1": 684, "symmetry": "Bg", "relative_intensity": null, "raman_active": true, "kinetic_energy": "O 93%", "motion": "stretches Ga–O"}, {"frequency_cm-1": 685, "symmetry": "Au (∥ b)", "relative_intensity": 52, "raman_active": false, "kinetic_energy": "O 89%", "motion": "stretches Ga–O"}, {"frequency_cm-1": 721, "symmetry": "Bu (⊥ b)", "relative_intensity": 33, "raman_active": false, "kinetic_energy": "O 91%", "motion": "stretches Ga–O"}, {"frequency_cm-1": 722, "symmetry": "Ag", "relative_intensity": null, "raman_active": true, "kinetic_energy": "O 91%", "motion": "stretches Ga–O"}, {"frequency_cm-1": 733, "symmetry": "Bu (⊥ b)", "relative_intensity": 1, "raman_active": false, "kinetic_energy": "O 94%", "motion": "stretches Ga–O"}, {"frequency_cm-1": 748, "symmetry": "Au (∥ b)", "relative_intensity": 10, "raman_active": false, "kinetic_energy": "O 93%", "motion": "stretches Ga–O and As–O"}, {"frequency_cm-1": 781, "symmetry": "Ag", "relative_intensity": null, "raman_active": true, "kinetic_energy": "O 93%", "motion": "stretches Ga–O and As–O"}, {"frequency_cm-1": 825, "symmetry": "Au (∥ b)", "relative_intensity": 2, "raman_active": false, "kinetic_energy": "O 95%", "motion": "stretches Ga–O"}, {"frequency_cm-1": 828, "symmetry": "Bg", "relative_intensity": null, "raman_active": true, "kinetic_energy": "O 95%", "motion": "stretches Ga–O"}]}}, "structure": {"cell": {"a": 10.333, "b": 9.871, "c": 5.638, "beta": 103.35}, "sites": [["Bi", "4e", 0, 0.1662, 0.25], ["Ga", "8f", 0.2225, 0.1014, 0.7994], ["As", "4e", 0, 0.6431, 0.25], ["O", "8f", 0.1095, 0.2414, 0.6458], ["O", "8f", 0.1116, 0.3281, 0.1025], ["O", "8f", 0.1661, 0.0193, 0.0472]], "relaxed_in": "r²SCAN", "starting_structure": "a calculated one from the Alexandria database"}, "ground_state": {"method": "r²SCAN", "program": "dft", "energy_above_hull_meV_per_atom": 70, "magnetic_order": "none"}, "notes_on_the_results": {"notes": ["No line or strength counts as a value, since the structure is unstable.", "The Born charges, as means over directions and each element's atoms, are 4.45 for Bi, 3.02 for Ga, 3.18 for As and −2.28 for O. A line's dipole needn't follow from the mean Born charges, since their principal values run from 3.42 to 5.60 for Bi, from 2.55 to 3.74 for Ga, from 2.22 to 4.76 for As and from −3.17 to −0.97 for O.", "An imaginary frequency means that in r²SCAN the crystal would distort along that vibration. Moving the atoms along the vibration at 49i cm⁻¹ would lower the space group to P-1.", "The polar mode at 18 cm⁻¹ is so soft that a small error in the forces would move it far.", "The remaining notes are on the crystal's structure and ground state.", "Without spin–orbit coupling, a wide gap in r²SCAN of an oxide of Bi is typically within about 10% of the measured edge of absorption."]}, "run_times": {"this_property": ["r²SCAN DFPT Γ-point phonons, permittivity and Born charges with their ground state (20 atoms, 60 k-points, further k-points of its own for the field's response): 2.3 min on 16 vCPUs (Intel Xeon)."]}}